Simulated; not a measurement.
{"formula": "NiAuO2", "space_group": "P6_3/mmc", "property": "magnetic ordering temperature, exchange couplings and magnons", "method": {"name": "r²SCAN linear response, with a classical Monte Carlo", "program": "The DFT code and UppASD 6.0.2"}, "notes": ["These values belong to the calculated collinear order, which may well not be the real one, and another order would have others.", "The spins are turned slightly, with all the electrons free to relax, and the energy is mapped on E = −Σ J e·e over pairs of unit vectors, so a positive J favours parallel spins.", "The response leaves out the U with which the crystal was relaxed.", "The model leaves out anisotropy, which can hold a collinear order against a small gain.", "The Curie–Weiss temperature is much rougher than an ordering temperature, and can have the wrong sign where couplings compete.", "A coupling's neighbours are the number of such pairs that an atom of its first site has, on average.", "The values leave out spin–orbit coupling.", "The remaining notes are on the crystal's structure and ground state.", "r²SCAN+U can choose the wrong magnetic order, or give one to a crystal that really has none."], "caution": "Some of these results are doubtful; see the notes after them.", "structure": {"cell": {"a": 2.981, "c": 12.027}, "sites": [["Ni", "2a", 0, 0, 0], ["Au", "2c", "1/3", "2/3", 0.25], ["O", "4f", "1/3", "2/3", 0.0837]], "relaxed_in": "r²SCAN+U (U = 2.4 eV on Ni)", "starting_structure": "a calculated one from the Materials Project"}, "values": {"curie_temperature_K": null, "mean_field_temperature_K": null, "curie_weiss_temperature_K": 193, "model_keeps_the_order": false, "magnon_bandwidth_meV": null, "mean_spins_with_what_they_induce_μB": {"Ni": 1.04}, "chief_couplings": [{"pair": "Ni–Ni", "distance_Å": 2.98, "neighbours": 6, "J_meV": 0.18}, {"pair": "Ni–Ni", "distance_Å": 5.16, "neighbours": 6, "J_meV": -0.49}, {"pair": "Ni–Ni", "distance_Å": 5.96, "neighbours": 6, "J_meV": 4.85}, {"pair": "Ni–Ni", "distance_Å": 6.01, "neighbours": 2, "J_meV": 7.6}, {"pair": "Ni–Ni", "distance_Å": 6.71, "neighbours": 12, "J_meV": -0.88}, {"pair": "Ni–Ni", "distance_Å": 7.89, "neighbours": 12, "J_meV": 0.53}, {"pair": "Ni–Ni", "distance_Å": 8.47, "neighbours": 12, "J_meV": 1.19}, {"pair": "Ni–Ni", "distance_Å": 10.78, "neighbours": 12, "J_meV": -0.42}]}, "ground_state": {"method": "r²SCAN+U", "program": "dft", "energy_above_hull_meV_per_atom": 0, "magnetic_order": "ferromagnetic"}, "notes_on_the_results": {"notes": ["An oxide or a halide without a gap is often a false metal, whose couplings can be far from the real crystal's.", "In this calculation it is a metal. The moment on Au (0.17 μB) counts as induced, and not as a spin. Induced moments are by Hirshfeld's partitioning.", "All of one atom's couplings add up to: Ni +49.9 meV. The model fades them out between 12 and 24 Å, and each sum is of the faded ones, though the chief couplings are given whole.", "Cooled in UppASD, the model ends in a spiral or canted state, 3.7 meV per spin below this order. That gain is 13.1% of the cooled state's energy. In that state the Ni–Ni pairs at 6.71 Å that are parallel in this order have a mean cosine of −0.33, and the Ni–Ni pairs at 7.89 Å that are parallel in this order have a mean cosine of −0.33.", "In a classical Monte Carlo (UppASD) the cooled state orders at 179 K, against 222 K in mean field. Since that state isn't the collinear order that was calculated, neither of its temperatures is given as a value. Couplings from small turns may not hold so far from the calculated order, so they suggest only that turning some spins would lower it. Moments this small change their size as they turn, which the model leaves out, so the temperatures may be wrong by a factor of two or more.", "The response is on a k-mesh of 1,156 points, with a smearing of 0.1 eV.", "A metal's distant couplings converge slowly. In our test on 142 metals of up to 16 atoms, by the force theorem, a k-mesh 1.5 times as fine, with the couplings faded out by 36 Å, changed the mean-field temperature by a median 1%. It changed those stiffnesses and magnon speeds that we would give as values by a median 3%, and one in ten by over 14%, and it reversed the order's stability against small turns in 9 of the metals.", "The remaining notes are on the crystal's structure and ground state.", "The crystal comes out as a metal with its U, which suits insulators: a U favours moments, and an order of charges or orbitals that would open a gap can be missed."]}, "run_times": {"this_property": ["r²SCAN single point (8 atoms, 243 k-points, spin-polarised, light settings): 12 s on 4 vCPUs (AMD EPYC).", "r²SCAN single point with exchange couplings (8 atoms, 1,156 k-points, spin-polarised): 12 min on 4 vCPUs (Intel Xeon).", "UppASD, classical Heisenberg Monte Carlo temperature scan with the model's ground state (2 spins and 1,218 couplings per cell, supercells of some thousands of spins): 5.0 min on 4 vCPUs (AMD EPYC).", "Together these used 69 vCPU-minutes."]}}